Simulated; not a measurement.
{"formula": "SrCoTaO5", "space_group": "C2/c", "property": "band gap", "method": {"name": "HSE06, without phonons or spin–orbit coupling, but for the values that name the coupling", "program": "dft", "known_error": "In our tests on 44 magnetic insulators of 3d metals, HSE06 missed the measured gap, mostly an edge of absorption, by 0.7 eV on average, and was usually too wide."}, "notes": ["Whether the gap is direct is judged in the zone of the magnetic cell, which is twice as large as the crystal's primitive cell and folds its bands.", "Excitations within a partly filled d shell can absorb light far below this gap.", "That is with the moments along c, and is only an estimate, since a magnet's band edges may be other states in the two methods.", "The remaining notes are on the crystal's structure and ground state.", "r²SCAN+U can choose the wrong magnetic order, or give one to a crystal that really has none."], "structure": {"cell": {"a": 6.72, "b": 9.374, "c": 7.455, "beta": 112.1}, "sites": [["Sr", "4e", 0, 0.3294, 0.25], ["Co", "4e", 0, 0.6808, 0.25], ["Ta", "4a", 0, 0, 0], ["O", "4e", 0, 0.0636, 0.25], ["O", "8f", 0.09, 0.1974, 0.5977], ["O", "8f", 0.1918, 0.4459, 0.9189]], "relaxed_in": "r²SCAN+U (U = 2.3 eV on Co)", "starting_structure": "a calculated one from the Alexandria database"}, "values": {"band_gap_eV": 2.9, "gap_type": "indirect", "least_direct_gap_eV": 2.98, "band_gap_with_spin_orbit_eV": 2.9, "sizes_of_the_largest_moments_within_atomic_spheres_μB": {"Co": 2.93, "O": 0.17}}, "ground_state": {"method": "r²SCAN+U", "program": "dft", "energy_above_hull_meV_per_atom": 70, "band_gap_eV": 1.56, "band_gap_with_spin_orbit_eV": 1.56, "magnetic_order": "antiferromagnetic"}, "notes_on_the_results": {"notes": ["Spin–orbit coupling doesn't change the gap in r²SCAN+U on this structure, and so is taken not to change HSE06's."]}, "run_times": {"this_property": ["HSE06 single point with band energies (32 atoms, 20 k-points, bands at 9 k-points, spin-polarised): 2.0 min on 16 vCPUs (AMD EPYC)."]}}